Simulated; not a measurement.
{"formula": "VCo5Ga4", "space_group": "P4/mmm", "property": "orbital make-up of the electronic states", "method": {"name": "r²SCAN, with Löwdin's projections of the states", "program": "our DFT code", "known_error": "In our tests on 61 crystals, our DFT code and VASP agreed within 0.05 eV on a centre and 1 point on a share nine times in ten, but another choice of orbitals often changes a share by 10 to 60% of itself, and typically moves a centre by 0.1 eV, or by 0.3 for an early metal's d and 0.7 for a metal's p."}, "notes": ["Our DFT code projects the states on free atoms' orbitals, made orthogonal by Löwdin's method, and our own script averages over energy, so counts and shares are approximate.", "A shell's centre is the mean energy of the middle 80% of its filled states, over all its element's atoms, and its marks are the means around their 10% and 90% points. Its count includes its share of the bonds, so a formally empty shell has one too.", "Energies are from the Fermi level, and states are counted down to −12 eV, or −17 for V 3d, Ga 4s and Ga 4p. A shell may have gaps between its marks, so its centre is a mean and needn't be a level. Weight in a distant band can pull a mark far out, and the centre too.", "Densities of states are of both spins, and are converged to about 5%, except beside narrow peaks and in dips. Those at the Fermi level are averaged over about 0.1 eV, so beside a steep edge they take in its tail.", "The rest of the states lies in shells that aren't named, such as most elements' outer s, or in no orbital, as between the atoms. Most metals' empty p shells aren't projected on, so their neighbours' counts and shares take in part of that weight.", "The remaining notes are on the crystal's structure and ground state.", "r²SCAN puts the magnetic metals Cr, Fe and Co too low in energy beside many of their compounds, so one that has been made can seem unstable, most of all where that element is among its competing phases.", "r²SCAN can give a metal moments that are too large, or that the real one lacks, and can choose the wrong order."], "caution": "The crystal's structure or ground state is in some doubt; see the notes after the results.", "structure": {"cell": {"a": 2.858, "c": 14.416}, "sites": [["V", "1a", 0, 0, 0], ["Co", "1d", 0.5, 0.5, 0.5], ["Co", "2h", 0.5, 0.5, 0.0974], ["Co", "2h", 0.5, 0.5, 0.301], ["Ga", "2g", 0, 0, 0.2009], ["Ga", "2g", 0, 0, 0.4004]], "relaxed_in": "r²SCAN", "starting_structure": "a calculated one from the Alexandria database"}, "values": {"filled_shells": {"V 3d": {"electrons_per_atom": 3.9, "centre_eV": -2.41, "lower_mark_eV": -4.4, "upper_mark_eV": -0.4}, "Co 3d": {"electrons_per_atom": 7.9, "centre_eV": -2.06, "lower_mark_eV": -4.1, "upper_mark_eV": -0.7}, "Ga 4s": {"electrons_per_atom": 1.1, "centre_eV": -7.71, "lower_mark_eV": -10.8, "upper_mark_eV": -4.1}, "Ga 4p": {"electrons_per_atom": 2.4, "centre_eV": -4.51, "lower_mark_eV": -9.0, "upper_mark_eV": -1.4}}, "states_at_the_fermi_level_per_eV_per_atom": 0.46, "mean_states_per_eV_per_atom_in_ranges_from_the_fermi_level": {"−1.5 to 0 eV": 1.17, "−0.3 to 0 eV": 0.5, "0 to 0.3 eV": 0.34, "0 to 1.5 eV": 0.67}, "shares_at_the_fermi_level_percent": {"Co 3d": 56, "V 3d": 24, "Ga 4p": 12, "Ga 4s": 2, "the rest": 7}, "states_at_the_fermi_level_per_eV_per_atom_of_its_element": {"V 3d": 1.09, "Co 3d": 0.51, "Ga 4s": 0.018, "Ga 4p": 0.14}}, "ground_state": {"method": "r²SCAN", "program": "our DFT code", "energy_above_hull_meV_per_atom": 43, "magnetic_order": "antiferromagnetic"}, "notes_on_the_results": {"notes": ["Within 1.5 eV of the Fermi level the density of states, per eV and atom and averaged over about 0.1 eV, is highest (1.93) at the lower end of that range. Within 1.5 eV of the Fermi level it is lowest (0.32) at +0.20 eV.", "The remaining notes are on the crystal's structure and ground state.", "In its magnetic order, a distortion strains the crystal by up to 1.4%, which is averaged out in the structure that is given."]}, "run_times": {"this_property": ["Our DFT code, r²SCAN single point with density of states (20 atoms, 588 k-points, 3,312-point k-mesh for the density of states, spin-polarised): 6.6 min on 16 vCPUs (AMD EPYC)."]}}